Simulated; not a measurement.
{"material": "amorphous SiO₂/largely crystalline HfO₂ with an oxide layer of Pa, at 3.6×10¹⁴ cations/cm²", "family": "thinner and thicker dipole layers between amorphous silica and largely crystalline hafnia", "design": {"dopant": "Pa", "codopant": null, "share": 50, "cations": 4}, "added_cations_1e14_per_cm2": {"Pa": 3.63}, "method": "Learned potentials made this structure. NEP89 quenched the two films, and PET-MAD relaxed them, and then, with every mass set to 25 u, melted the middle of the stack at 5000 K, held it at 3200 K for 4.5 ps, cooled it to 1400 K in 9 ps and then to 100 K, and relaxed it. r²SCAN at 500 eV (PAW, Γ point, dipole correction) then relaxed it for up to 12 steps, towards 0.12 eV/Å. Atoms tagged 0 stayed where the potentials put them, and those tagged 2 moved as one body. The undoped stacks' and crystalline oxides' values were calculated beforehand in the DFT code, with the same PAW files. A threshold shift is the vacuum step of a blank, which is the same stack with a layer of HfO₂, less this stack's. The blank's layer has as many cations as this one. What HSE06 adds to the blank is taken from a blank with eight. No cell was tested for whether bonds still join the silica to the hafnia.", "check_against_measurements": "At this dose the method failed its check. With La, Al and Y, mean shifts from the blank were 0.165 V off, where predicting no shift gives 0.166, though the three came out in the measured order. From the stack with no layer, which wasn't the check's zero, they were 0.05 V off. The measured values were interpolated or scaled from other doses, and the other elements and quantities are unchecked at this one. No measured shift was compared for Pa.", "limits": "There is no silicon channel, gate metal or fixed charge, and the layer was put at the interface by hand. The potentials have no explicit long-range electrostatics. PET-MAD's energies favour large dipoles more than r²SCAN's do, so it probably exaggerates differences between layers. The slab's free faces can set its gap. The melt's height is fixed by an assumed volume for each oxide, which the added thickness mostly repeats.", "note": "This is one small glass. Its step scatters from glass to glass by 0.6 to 1.2 V, depending on the layer, so only the mean of many is a prediction. A state's shares are as the DFT code divides it among the atoms, and another division would give other shares.", "zero_of_the_shifts": "The blank only adds HfO₂ to HfO₂, which should shift nothing, yet its vacuum step lies 0.21 ± 0.05 V from that of the stack with no layer, for an unknown cause. So the zero of these shifts is unsure by about that much, and those from the blank were mostly more negative than the measured ones.", "threshold_shift_of_all_cells_V": {"mean": -0.233, "standard_error": 0.067, "cells": 126, "mean_from_the_stack_with_no_layer": -0.027}, "r2SCAN": {"vacuum_step_hafnia_less_silica_eV": -0.467, "slab_gap_eV": 2.423, "highest_filled_state_shares": {"O": 0.95, "Si": 0.0, "Hf": 0.05, "Pa": 0.0}, "lowest_empty_state_shares": {"O": 0.12, "Si": 0.0, "Hf": 0.01, "Pa": 0.88}, "threshold_shift_V": -1.524, "largest_force_left_eV_per_angstrom": 0.226, "dopants": {"Pa": {"effective_coordination_number": 5.29, "oxygen_bond_angstrom": 2.176, "share_of_its_oxygens_on_Si": 0.32, "share_of_its_oxygens_on_Hf": 0.68}}, "Si_O_Si_bridges": 45, "oxygens_on_one_Si": 6, "O_O_bonds": 0}, "structure_from_the_learned_potentials": {"cell_angstrom": [10.5, 10.5, 28.0], "elements": "O O O Si O Si O Si O O O Si Si O Si O Si O O Si O O O Si Si O O O Si Si O Si O Si O Si O Si O Si O O Si O Si O O O O Si O O O O O O O O O O Si O Si O Si O O O O O Si O Hf Hf O Hf O O O O O O Hf O Hf Hf O Hf O Hf O O O O O Hf Hf Hf O O Hf O Hf O O O O Hf Hf O O O Hf O O O Hf O O Hf O O O Hf O O O O O O Hf O Hf O O O Hf O O Hf O O Hf O Pa O O O O Pa Pa O O O O O O Pa", "tags": "11101001101000111110100100000011100101010110010010110101001111001000111022211212212212111122111211121212112121212212112221222121211121221212122111111111111111", "positions_angstrom": [[2.521, 5.893, 9.875], [1.49, 5.436, 12.059], [4.702, 0.036, 9.784], [3.048, 6.274, 8.443], [5.632, 5.829, 9.797], [3.704, 4.766, 5.978], [3.866, 1.414, 7.488], [5.475, 9.458, 10.745], [0.384, 10.022, 12.251], [5.513, 8.206, 5.363], [6.098, 6.034, 12.319], [8.765, 9.824, 6.296], [5.03, 0.634, 8.305], [2.208, 0.648, 5.539], [1.998, 9.863, 11.921], [6.295, 10.359, 11.809], [5.646, 7.229, 8.979], [8.439, 9.073, 11.912], [8.211, 1.807, 9.929], [8.962, 6.721, 6.487], [1.39, 6.784, 14.127], [8.94, 5.704, 7.766], [10.147, 10.12, 5.451], [1.253, 7.049, 12.527], [7.987, 1.631, 8.282], [7.657, 6.452, 5.516], [0.04, 3.918, 8.924], [5.44, 9.821, 7.413], [5.764, 9.775, 5.806], [8.961, 4.293, 8.563], [2.273, 8.256, 12.198], [7.298, 9.647, 12.897], [0.654, 1.366, 9.166], [3.611, 1.467, 5.888], [2.461, 5.691, 5.375], [5.378, 7.393, 12.917], [8.666, 0.412, 7.485], [7.69, 3.058, 10.895], [1.766, 6.825, 7.621], [0.894, 10.246, 9.155], [6.324, 6.992, 7.56], [8.278, 4.361, 10.041], [2.555, 4.761, 10.987], [6.371, 1.542, 8.355], [6.106, 6.777, 5.955], [7.969, 2.829, 12.481], [8.414, 3.063, 7.633], [5.112, 5.533, 5.552], [2.088, 10.022, 10.264], [1.471, 6.856, 6.012], [6.335, 8.478, 9.743], [10.139, 9.393, 9.81], [4.819, 0.511, 5.211], [4.278, 6.875, 13.986], [8.879, 8.308, 6.892], [3.991, 4.712, 11.696], [3.632, 4.993, 7.598], [3.628, 3.132, 5.565], [10.388, 7.466, 11.767], [10.449, 2.784, 11.366], [9.932, 9.0, 11.395], [4.756, 8.312, 11.684], [1.202, 9.896, 5.958], [1.726, 8.403, 5.478], [5.521, 5.014, 11.192], [1.096, 9.805, 7.562], [4.09, 7.516, 8.641], [7.354, 10.024, 5.479], [6.114, 3.527, 10.966], [2.171, 3.336, 10.344], [0.683, 2.804, 9.912], [10.402, 6.494, 5.745], [4.139, 9.387, 22.355], [9.396, 9.382, 22.367], [5.286, 0.634, 22.789], [3.023, 9.502, 18.578], [9.44, 4.876, 17.579], [0.36, 2.382, 20.97], [1.089, 0.96, 14.983], [5.611, 5.886, 20.97], [5.282, 4.136, 22.784], [9.476, 7.498, 18.758], [4.135, 5.883, 22.354], [8.142, 2.382, 20.784], [5.679, 4.308, 17.123], [1.477, 0.634, 21.252], [7.457, 1.293, 16.223], [0.504, 7.775, 17.352], [9.852, 9.69, 17.46], [7.08, 2.24, 14.388], [0.362, 9.384, 20.972], [8.137, 5.885, 20.783], [1.918, 9.075, 16.957], [4.5, 6.117, 16.901], [4.179, 4.104, 15.392], [1.472, 7.632, 21.248], [8.838, 5.477, 15.637], [3.318, 2.294, 18.658], [6.904, 7.626, 19.118], [2.846, 0.638, 22.728], [5.657, 7.766, 17.421], [0.039, 7.628, 22.782], [3.091, 5.98, 18.642], [5.281, 7.634, 22.786], [7.073, 3.934, 15.523], [4.634, 9.487, 16.994], [8.1, 0.634, 22.746], [8.143, 5.879, 18.711], [4.136, 2.383, 22.357], [10.068, 2.04, 17.312], [2.885, 5.88, 20.765], [4.389, 0.59, 18.892], [1.473, 4.132, 21.25], [2.89, 9.395, 20.767], [5.085, 1.743, 14.319], [5.617, 9.387, 20.975], [5.966, 0.516, 17.504], [4.126, 4.239, 18.627], [2.842, 4.135, 22.723], [9.394, 2.379, 22.367], [0.357, 5.881, 20.967], [1.684, 7.615, 19.123], [8.096, 7.634, 22.74], [6.727, 4.134, 21.266], [0.039, 4.131, 22.785], [6.792, 4.39, 18.909], [2.889, 2.382, 20.766], [9.24, 2.351, 14.624], [2.843, 7.636, 22.718], [7.132, 0.406, 19.097], [8.325, 9.219, 18.709], [2.341, 2.585, 16.843], [9.391, 5.88, 22.366], [1.594, 4.122, 19.081], [8.096, 4.133, 22.74], [8.146, 9.392, 20.784], [0.637, 3.691, 17.358], [0.043, 0.631, 22.787], [7.141, 6.185, 16.9], [6.731, 0.635, 21.269], [4.233, 7.703, 18.858], [5.616, 2.384, 20.976], [6.726, 7.635, 21.267], [1.796, 5.948, 17.012], [10.388, 3.634, 13.313], [9.727, 7.173, 15.908], [2.114, 3.403, 13.763], [2.841, 0.38, 12.836], [9.096, 5.174, 13.654], [9.586, 0.657, 15.897], [2.88, 5.51, 14.977], [1.888, 0.683, 19.097], [5.098, 2.349, 17.248], [7.829, 0.209, 13.96], [0.273, 4.4, 15.435], [7.145, 9.203, 17.091], [6.524, 8.361, 13.581], [3.015, 1.67, 14.679]]}, "structure_after_r2SCAN": {"cell_angstrom": [10.5, 10.5, 28.0], "elements": "O O O Si O Si O Si O O O Si Si O Si O Si O O Si O O O Si Si O O O Si Si O Si O Si O Si O Si O Si O O Si O Si O O O O Si O O O O O O O O O O Si O Si O Si O O O O O Si O Hf Hf O Hf O O O O O O Hf O Hf Hf O Hf O Hf O O O O O Hf Hf Hf O O Hf O Hf O O O O Hf Hf O O O Hf O O O Hf O O Hf O O O Hf O O O O O O Hf O Hf O O O Hf O O Hf O O Hf O Pa O O O O Pa Pa O O O O O O Pa", "tags": "11101001101000111110100100000011100101010110010010110101001111001000111022211212212212111122111211121212112121212212112221222121211121221212122111111111111111", "positions_angstrom": [[2.517, 5.853, 9.867], [1.574, 5.343, 12.084], [4.707, 0.051, 9.79], [3.048, 6.274, 8.443], [5.666, 5.803, 9.758], [3.704, 4.766, 5.978], [3.866, 1.414, 7.488], [5.505, 9.47, 10.716], [0.387, 9.826, 12.179], [5.513, 8.206, 5.363], [6.152, 6.066, 12.263], [8.765, 9.824, 6.296], [5.03, 0.634, 8.305], [2.208, 0.648, 5.539], [1.998, 9.709, 11.819], [6.386, 10.344, 11.76], [5.647, 7.224, 8.973], [8.433, 8.871, 11.778], [8.225, 1.762, 9.907], [8.962, 6.721, 6.487], [1.404, 6.832, 14.033], [8.94, 5.704, 7.766], [10.147, 10.12, 5.451], [1.236, 6.952, 12.416], [7.987, 1.631, 8.282], [7.657, 6.452, 5.516], [0.04, 3.918, 8.924], [5.44, 9.821, 7.413], [5.764, 9.775, 5.806], [8.961, 4.293, 8.563], [2.286, 8.104, 11.991], [7.387, 9.552, 12.787], [0.689, 1.357, 9.046], [3.611, 1.467, 5.888], [2.461, 5.691, 5.375], [5.396, 7.403, 12.863], [8.666, 0.412, 7.485], [7.738, 3.008, 10.874], [1.766, 6.825, 7.621], [0.888, 10.24, 9.116], [6.324, 6.992, 7.56], [8.286, 4.33, 10.04], [2.598, 4.699, 10.958], [6.371, 1.542, 8.355], [6.106, 6.777, 5.955], [8.057, 2.624, 12.41], [8.414, 3.063, 7.633], [5.112, 5.533, 5.552], [2.089, 10.003, 10.199], [1.471, 6.856, 6.012], [6.342, 8.479, 9.716], [10.135, 9.362, 9.73], [4.819, 0.511, 5.211], [4.292, 6.848, 13.897], [8.879, 8.308, 6.892], [4.048, 4.705, 11.639], [3.632, 4.993, 7.598], [3.628, 3.132, 5.565], [10.394, 7.309, 11.593], [10.451, 2.624, 11.233], [9.933, 8.852, 11.272], [4.772, 8.344, 11.658], [1.202, 9.896, 5.958], [1.726, 8.403, 5.478], [5.581, 5.014, 11.164], [1.096, 9.805, 7.562], [4.09, 7.516, 8.641], [7.354, 10.024, 5.479], [6.178, 3.517, 11.03], [2.206, 3.292, 10.282], [0.718, 2.766, 9.829], [10.402, 6.494, 5.745], [4.1, 9.158, 21.997], [9.356, 9.153, 22.009], [5.246, 0.405, 22.431], [2.97, 9.267, 18.227], [9.365, 4.551, 17.21], [0.32, 2.153, 20.613], [0.831, 1.295, 14.425], [5.572, 5.657, 20.612], [5.242, 3.908, 22.426], [9.446, 7.26, 18.372], [4.096, 5.654, 21.997], [8.102, 2.153, 20.426], [5.583, 4.088, 16.842], [1.438, 0.405, 20.895], [7.373, 1.096, 15.963], [0.459, 7.577, 16.976], [9.752, 9.466, 17.045], [7.017, 2.112, 14.185], [0.323, 9.154, 20.614], [8.098, 5.656, 20.426], [1.826, 8.937, 16.6], [4.437, 5.883, 16.548], [3.958, 3.833, 15.181], [1.432, 7.404, 20.891], [8.8, 5.2, 15.306], [3.307, 2.028, 18.357], [6.875, 7.388, 18.757], [2.806, 0.41, 22.37], [5.612, 7.533, 17.061], [-0.0, 7.399, 22.424], [3.05, 5.778, 18.32], [5.242, 7.405, 22.428], [6.849, 3.835, 15.148], [4.554, 9.243, 16.652], [8.06, 0.405, 22.388], [8.114, 5.654, 18.356], [4.097, 2.154, 21.999], [10.068, 1.768, 17.175], [2.845, 5.651, 20.408], [4.365, 0.334, 18.575], [1.434, 3.903, 20.892], [2.851, 9.166, 20.409], [5.082, 1.51, 14.104], [5.578, 9.158, 20.618], [5.898, 0.263, 17.175], [4.06, 4.015, 18.305], [2.803, 3.906, 22.365], [9.354, 2.15, 22.009], [0.317, 5.652, 20.609], [1.648, 7.43, 18.748], [8.057, 7.405, 22.382], [6.688, 3.905, 20.908], [-0.001, 3.902, 22.427], [6.746, 4.174, 18.552], [2.85, 2.152, 20.408], [9.059, 2.48, 14.771], [2.803, 7.407, 22.36], [7.098, 0.168, 18.731], [8.265, 8.978, 18.354], [2.279, 2.245, 16.571], [9.352, 5.651, 22.008], [1.539, 3.942, 18.726], [8.056, 3.904, 22.382], [8.106, 9.162, 20.427], [0.605, 3.439, 17.068], [0.004, 0.402, 22.429], [7.112, 5.967, 16.557], [6.692, 0.406, 20.912], [4.21, 7.465, 18.514], [5.576, 2.155, 20.618], [6.687, 7.406, 20.909], [1.782, 5.822, 16.682], [10.473, 3.209, 13.264], [9.656, 6.881, 15.584], [2.259, 3.225, 13.381], [2.847, 0.176, 12.776], [9.27, 4.881, 13.379], [9.521, 0.569, 15.656], [2.832, 5.406, 14.712], [1.867, 0.453, 18.75], [5.027, 2.113, 16.93], [8.087, 0.098, 13.775], [0.514, 4.236, 15.163], [7.073, 8.973, 16.743], [6.545, 8.36, 13.544], [3.042, 1.622, 14.459]]}, "run_times": ["melt and quench of 2 cells with the learned potential PET-MAD, 64 runs (158 atoms): 2,570 to 5,644 s each on 4 vCPUs (AMD EPYC, Intel Xeon).", "r²SCAN relaxation, 128 runs (158 atoms): 248 to 4,506 s each on 16 vCPUs (AMD EPYC, Intel Xeon).", "HSE06 single point, 4 runs (158 atoms): 393 to 903 s each on 16 vCPUs (AMD EPYC, Intel Xeon)."]}